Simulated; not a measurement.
{"formula": "Sr2Pd3P3", "space_group": "Immm", "property": "electron–phonon coupling and superconductivity", "method": {"name": "Harmonic phonons and their coupling to the electrons by linear response in r²SCAN, without spin–orbit coupling, and then the isotropic Eliashberg equations, with an assumed μ* of 0.13, the conventional value (arXiv:cond-mat/9604124), which we take at the phonons' root mean square energy", "program": "dft", "known_error": "In our tests on 39 superconductors it gave 0.3 to 5.5 times the measured transition temperature, and typically 1.3 times, on 20 its λ was typically 1.5 times the value inferred from experiment, and a few metals that hardly superconduct, or don't, got transitions of up to 12 K."}, "notes": ["The mesh of phonons stands for a supercell 13 Å wide. The electrons' smearing of 0.4 eV, with which the phonons were calculated, can hide a weak charge-density wave. For the sums over the Fermi surface, the phonons and their coupling were interpolated onto a much denser mesh.", "A transition temperature of zero means that none was found down to 0.1 K.", "Our own script gets the gap at 0 K, which is Δ and not 2Δ, from the isotropic transition by Mitrović's fit, the coherence length from that gap, and the penetration depth from λ and the plasma energy, as means over directions for a crystal without defects.", "The remaining notes are on the crystal's structure and ground state.", "A measured crystal that otherwise matches it is reported with a distortion to a lower symmetry, which the calculated one lacks."], "caution": "Some of these results are doubtful; see the notes after them.", "structure": {"cell": {"a": 4.201, "b": 4.242, "c": 34.35}, "sites": [["Sr", "4i", 0, 0, 0.1775], ["Sr", "4j", 0.5, 0, 0.0727], ["Pd", "2a", 0, 0, 0], ["Pd", "2c", 0.5, 0.5, 0], ["Pd", "4j", 0.5, 0, 0.2508], ["Pd", "4j", 0.5, 0, 0.3899], ["P", "4i", 0, 0, 0.2887], ["P", "4i", 0, 0, 0.3544], ["P", "4j", 0.5, 0, 0.46]], "relaxed_in": "r²SCAN", "starting_structure": "a calculated one from the Materials Project"}, "values": {"electron_phonon_coupling_lambda": 0.39, "lambda_by_the_element_that_moves": {"Sr": 0.06, "Pd": 0.21, "P": 0.12}, "three_lowest_branches_share_of_lambda_percent": 26, "most_strongly_coupled_share_of_the_zone_that_gives_half_of_lambda_percent": 37, "superconducting_temperature_K": 0.19, "superconducting_temperature_at_other_mu_star_K": {"0.10": 0.47, "0.16": 0}, "superconducting_temperature_anisotropic_K": 0.59, "superconducting_temperature_by_mcmillans_formula_K": 0.22, "superconducting_temperature_by_allen_and_dynes_formula_K": 0.22, "superconducting_gap_meV": 0.028, "london_penetration_depth_nm": 74, "coherence_length_nm": 2900, "sommerfeld_coefficient_with_phonon_enhancement_mJ_per_K2_per_mol_of_formula_units": 6.6, "states_of_both_spins_at_fermi_level_per_eV_per_atom": 0.25, "plasma_energy_eV": 3.1, "root_mean_square_fermi_speed_1e6_m_per_s": 0.53, "coupling_weighted_logarithmic_mean_phonon_energy_meV": 14, "coupling_weighted_root_mean_square_phonon_energy_meV": 20, "lambda_times_mean_square_phonon_energy_meV2": 150, "phonon_energy_below_which_half_of_lambda_lies_meV": 12, "highest_phonon_energy_meV": 45}, "ground_state": {"method": "r²SCAN", "program": "dft", "energy_above_hull_meV_per_atom": 0, "magnetic_order": "none"}, "notes_on_the_results": {"notes": ["The anisotropic transition temperature is from equations that let the gap vary over the Fermi surface, and follow the density of states away from the Fermi level. At a quarter of that temperature, the middle 90% of the states at the Fermi level have gaps of 0.014 to 0.122 meV, a spread of 199% of their mean. With a transition under 1 K, that spread is unsure, and isn't among the values.", "With an eighth of the points on the mesh for the Fermi surface, λ comes out within 1%, and the transition within 0.1 K. The full mesh's density of states is within 3% of the converged one. The phonons' own mesh wasn't refined. The phonons were calculated directly at none of the wavevectors that would double the primitive cell, so an instability there could be missed.", "A run warned that the anisotropic equations gave gaps of both signs. An assumed μ* can then stand for too little repulsion, so their transition temperature may be too high.", "The anisotropic transition temperature is over three times the isotropic one. It and the gaps' spread may rest on the coupling between a few states, which the mesh may not resolve."]}, "run_times": {"this_property": ["r²SCAN single point (16 atoms, 49 k-points): 19 s on 4 vCPUs (Intel Xeon).", "r²SCAN single point (16 atoms, 288 k-points): 10 s on 16 vCPUs (AMD EPYC).", "r²SCAN relaxation (16 atoms, 140 k-points, 4 steps): 25 s on 16 vCPUs (Intel Xeon).", "r²SCAN DFPT electron–phonon coupling with its ground state, Boltzmann resistivity and Eliashberg equations (16 atoms, 243 k-points, 9-point q-mesh, 4,608-point fine k- and q-mesh): 64 min on 60 vCPUs (Intel Xeon).", "Together these used 64 vCPU-hours."]}}